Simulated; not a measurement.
{"formula": "Ti2Pd2InBi", "space_group": "I-42d", "property": "electric field gradients and quadrupole couplings", "method": {"name": "r²SCAN", "program": "dft", "known_error": "In our tests on 74 crystals, 83 quadrupole couplings of various elements lay typically 10% from the measured ones, and within 25% four times in five, though small ones can be far off."}, "notes": ["The gradients are for atoms at rest. Vzz is the tensor's principal value of largest size. A coupling is the size of eQVzz/h, for the isotope's tabulated quadrupole moment Q (Stone, IAEA, INDC(NDS)-0833, 2021, and for Bi arXiv:2503.19488). The gradients are calculated with harder PAW data than usual, which can change the gradients at elements other than Bi by about a tenth.", "Spin–orbit coupling is left out, which can move the gradients at and beside In and Bi. In our tests it moved some heavy elements' by next to nothing, and Bi's in Bi₂Se₃ by over half.", "The remaining notes are on the crystal's structure and ground state.", "Without spin–orbit coupling, the gap in r²SCAN of a compound of Pb, Bi or Po can be far wider than the real one, as it is in PbTe and Bi₂Te₃."], "caution": "Some of these results are doubtful; see the notes after them.", "values": {"sites": {"Ti": {"Vzz_1e21_V_per_m2": -1.88, "asymmetry": 0.93, "isotope": "49Ti", "quadrupole_coupling_size_MHz": 11.2, "highest_NQR_line_MHz": 2.18}, "Pd": {"Vzz_1e21_V_per_m2": null}, "In": {"Vzz_1e21_V_per_m2": -1.4, "asymmetry": 0.0, "isotope": "115In", "quadrupole_coupling_size_MHz": 26.1, "highest_NQR_line_MHz": 4.35}, "Bi": {"Vzz_1e21_V_per_m2": 4.97, "asymmetry": 0.0, "Vzz_axis": "along c", "isotope": "209Bi", "quadrupole_coupling_size_MHz": 50.7, "highest_NQR_line_MHz": 8.45}}}, "structure": {"cell": {"a": 6.236, "c": 12.52}, "sites": [["Ti", "8c", 0, 0, 0.2439], ["Pd", "8d", 0.2456, 0.25, 0.125], ["In", "4a", 0, 0, 0], ["Bi", "4b", 0, 0, 0.5]], "relaxed_in": "r²SCAN", "starting_structure": "a calculated one from the Open Quantum Materials Database"}, "ground_state": {"method": "r²SCAN", "program": "dft", "energy_above_hull_meV_per_atom": 31, "magnetic_order": "none"}, "notes_on_the_results": {"notes": ["In 10²¹ V/m², Vzz comes out as −5.07 (asymmetry 0.98) at Pd. That isn't given as a value, since it's what is left of large parts that cancel, on which our codes have disagreed.", "By Löwdin's projections, Bi's p orbital along the axis of Vzz holds 1.24 electrons, and the two across it 1.24 each on average. These counts move charge from anions to cations, so they compare only between sites with like neighbours, and to about 0.03 electron. In our tests an imbalance of under 0.2 electron followed the gradient poorly.", "Where the asymmetry is near 1, Vzz's sign and axis say little."]}, "run_times": {"this_property": ["r²SCAN single point with electric field gradients (12 atoms, 147 k-points, 800 eV cutoff): 29 s on 4 vCPUs (AMD EPYC).", "r²SCAN single point (12 atoms, 147 k-points): 27 s on 4 vCPUs (AMD EPYC).", "Together these used 3.7 vCPU-minutes."]}}